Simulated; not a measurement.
{"formula": "LiMgIrO4", "space_group": "Imma", "property": "a calculation that gave no result", "of": {"calculation": "magnetocrystalline anisotropy", "settings": {"functional": "r2SCAN", "self-consistent": false}}, "method": {"name": "magnetocrystalline anisotropy, for the crystal as relaxed in r²SCAN", "program": "dft"}, "notes": ["The remaining notes are on the crystal's structure and ground state.", "With spin–orbit coupling a gap in r²SCAN is usually too narrow, so it needn't be nearer the real one than the gap without.", "The magnetic orders were compared without spin–orbit coupling, which is strong on Ir, and can change which is lowest.", "r²SCAN can choose the wrong magnetic order, or give one to a crystal that really has none."], "caution": "The crystal's structure or ground state is in some doubt; see the notes after the results.", "structure": {"cell": {"a": 5.998, "b": 6.164, "c": 8.308}, "sites": [["Li", "4e", 0, 0.25, 0.6379], ["Mg", "4c", 0.25, 0.25, 0.25], ["Ir", "4a", 0, 0, 0], ["O", "8h", 0, 0.0207, 0.2288], ["O", "8i", 0.217, 0.25, 1.0004]], "relaxed_in": "r²SCAN", "starting_structure": "a calculated one, made by putting other elements into a structure from the Materials Project or the Crystallography Open Database and relaxing it with the learned potential PET-OMat"}, "ground_state": {"method": "r²SCAN", "program": "dft", "energy_above_hull_meV_per_atom": 22, "magnetic_order": "antiferromagnetic"}, "notes_on_the_results": {"notes": ["The anisotropy is not settled, since the spins' response to spin–orbit coupling could not be solved in second variation. Self-consistent runs, which don't need that response, weren't made.", "The remaining notes are on the crystal's structure and ground state.", "Without a U, the gap in r²SCAN of a compound with moments on an open d shell can be several times too narrow.", "By the formula's charges, its Ir has four 5d electrons, and in an octahedron spin–orbit coupling usually leaves such an ion with no moment (J = 0). So the real crystal may well have no moments on Ir, and no order of them. In our tests K₂OsBr₆ and Ba₂YIrO₆ kept their moments even with the coupling, though both are really non-magnetic (Warzanowski et al., doi:10.1103/PhysRevB.108.125120, 2023; and Hammerath et al., arXiv:1707.06027, 2017)."]}, "run_times": {"this_calculation": ["r²SCAN single point with force-theorem magnetic anisotropy, stopped by an error (28 atoms, 64 k-points, spin-polarised): 67 s on 16 vCPUs (Intel Xeon).", "r²SCAN single point (28 atoms, 64 k-points, spin-polarised): 31 s on 16 vCPUs (Intel Xeon).", "pymatgen, Ewald sums of magnetic dipoles: 2 s on 4 vCPUs (AMD EPYC).", "Together these used 26 vCPU-minutes."]}}